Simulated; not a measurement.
{"formula": "CH3N2ORb", "space_group": "Pbca", "property": "refractive index and optical absorption", "method": {"name": "r²SCAN+rVV10 by independent particles, moved to HSE06's gap, without excitons, local fields, phonons or spin–orbit coupling", "program": "dft", "known_error": "In our tests on 54 crystals with direct gaps over 1.2 eV, it missed the refractive index measured below the gap by 3% on average, while Abbe numbers were about a quarter too high, and absorption near the edge was often only half the measured."}, "notes": ["The remaining notes are on the crystal's structure and ground state.", "The gap in r²SCAN+rVV10 is typically 20 to 30% too narrow, by our tests."], "values": {"refractive_index_at_long_wavelengths": 1.63, "electronic_permittivity": 2.65, "refractive_index_at_589_nm": 1.65, "refractive_index_at_589_nm_by_polarisation": {"along a": 1.66, "along b": 1.6, "along c": 1.68}, "birefringence_at_long_wavelengths": 0.075, "birefringence_at_589_nm": 0.081, "abbe_number": 50, "onset_of_direct_absorption_at_1_per_μm_eV": 6.42, "onset_above_band_gap_eV": 0.47, "onset_of_direct_absorption_at_10_per_μm_eV": 6.8, "direct_absorption_at_589_nm_per_μm": 0, "efficiency_of_an_ideal_solar_cell_0.5_μm_thick_by_direct_absorption_percent": 0.0}, "structure": {"cell": {"a": 7.14, "b": 7.24, "c": 13.843}, "sites": [["Rb", "8c", 0.1013, 0.0397, 0.1887], ["C", "8c", 0.124, 0.2054, 0.4074], ["O", "8c", 0.0284, 0.6243, 0.1188], ["N", "8c", 0.1633, 0.1991, 0.5057], ["N", "8c", 0.2296, 0.2035, 0.8456], ["H", "8c", 0.1127, 0.0858, 0.5411], ["H", "8c", 0.1601, 0.6457, 0.8813], ["H", "8c", 0.2092, 0.7455, 0.5277]], "relaxed_in": "r²SCAN+rVV10", "starting_structure": "a calculated one from the Materials Project"}, "ground_state": {"method": "r²SCAN+rVV10", "program": "dft", "energy_above_hull_meV_per_atom": 17, "magnetic_order": "none"}, "notes_on_the_results": {"notes": ["Every transition is moved up by 1.03 eV, which makes the least direct gap 5.95 eV, as in HSE06. That is also its band gap.", "The transition across r²SCAN+rVV10's least direct gap, at Γ, is forbidden or nearly so: its Kane energy 2|p|²/m is under 0.01 eV. The first transition at that point whose mean Kane energy is 1 eV or more lies 0.77 eV higher.", "Direct absorption that is under 1 per μm, but can still matter in a thick piece, begins at the least direct gap of 5.95 eV.", "Some polarisation reaches 1 per μm at 6.31 eV, and at 6.49 eV all of them do, a spread of 0.18 eV. By axis, it is first reached at 6.49 eV along a, 6.31 eV along b and 6.45 eV along c.", "Up to 13 eV, the mean ε₂, smoothed by 0.1 eV, has peaks of 3.4 at 7.2 eV, 2.3 at 8.1 eV and 1.7 at 11.5 eV.", "The onsets share the error of HSE06's gap. In our tests on crystals other than halides to which it gave 4 to 6 eV, HSE06 missed 14 measured band gaps by 0.4 eV on average, nearly always too narrow, and 28 edges of absorption by as much, either way."]}, "run_times": {"this_property": ["HSE06 single point with band energies (64 atoms, 8 k-points, bands at 4 k-points): 31 s on 32 vCPUs (AMD EPYC).", "r²SCAN+rVV10 single point with independent-particle optics (64 atoms, 24 k-points, 293 bands, k·p interpolation between the k-points): 51 s on 16 vCPUs (AMD EPYC).", "r²SCAN+rVV10 single point with independent-particle optics (64 atoms, 24 k-points, 1 k-point for the optics, 109 empty bands): 32 s on 16 vCPUs (AMD EPYC).", "Together these used 39 vCPU-minutes."]}}